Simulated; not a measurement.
{"formula": "La2ScZrP4", "space_group": "P2/m", "property": "plasma frequency and Fermi velocity", "method": {"name": "r²SCAN", "program": "The DFT code and BoltzTraP2 26.3.1", "known_error": "In our tests on 28 metals, its plasma frequencies missed the measured ones by 13% in the median and were mostly too high, most of all in the magnets Fe and FeSn, at 1.7 and 2.6 times the measured."}, "notes": ["BoltzTraP2 interpolated the bands from 330 irreducible k-points. The sums over the Fermi surface are at 300 K, without spin–orbit coupling. The plasma frequency is Drude's, unscreened. All electrons are taken to have one mean free path λ, which isn't calculated. Correlations that make electrons heavier are left out."], "values": {"plasma_frequency_eV": 3.83, "rms_fermi_velocity_1e5_m_per_s": 7.51, "resistivity_times_mean_free_path_1e-16_ohm_m2": 25.4, "lowest_plasma_frequency_eV": 3.73, "highest_plasma_frequency_eV": 3.92, "resistivity_times_mean_free_path_along_best_axis_1e-16_ohm_m2": 24.7, "resistivity_times_mean_free_path_along_worst_axis_1e-16_ohm_m2": 26.6}, "structure": {"cell": {"a": 6.913, "b": 3.99, "c": 6.987, "beta": 109.2}, "sites": [["La", "1a", 0, 0, 0], ["La", "1e", 0.5, 0.5, 0], ["Sc", "1f", 0, 0.5, 0.5], ["Zr", "1g", 0.5, 0, 0.5], ["P", "2m", 0.2414, 0, 0.7187], ["P", "2n", 0.2617, 0.5, 0.2811]], "relaxed_in": "r²SCAN", "starting_structure": "a calculated one from the Alexandria database"}, "ground_state": {"method": "r²SCAN", "program": "dft", "energy_above_hull_meV_per_atom": 42, "magnetic_order": "none"}, "notes_on_the_results": {"notes": ["The plasma frequency is 3.92 eV along b, 3.83 at 6° from c and 3.73 at 6° from the normal to the bc plane, with a root mean square of 3.83. On their own k-mesh, these sums have 0.23 states per eV and atom at the Fermi level.", "The resistivity times λ is 24.7 × 10⁻¹⁶ Ω m² along b, 24.8 at 10° from the normal to the ab plane and 26.6 at 10° from a, with a harmonic mean of 25.4."]}, "run_times": {"this_property": ["r²SCAN single point with band energies, 3 runs (8 atoms, 250 k-points): from 10 s (bands at 113 k-points) to 13 s (bands at 320 k-points) on 16 vCPUs (AMD EPYC), summing to 33 s.", "BoltzTraP2, band interpolation and Boltzmann transport, 2 runs (8 atoms, 2 bands): 4 s (113 irreducible k-points) and 4 s (330 irreducible k-points) on 4 vCPUs (AMD EPYC).", "Together these used 9.3 vCPU-minutes."]}}